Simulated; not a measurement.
{"formula": "BaSr2PbI8", "space_group": "P2/m", "property": "Bader charges", "method": {"name": "r²SCAN+rVV10, with Bader's analysis of the density", "program": "our DFT code", "known_error": "In our tests on over 100 crystals, our DFT code's and VASP's mean charges of an element differed by 0.01 e in the median, and by about 0.3 e at most, in perchlorates, where our DFT code's match a calculation with all the electrons."}, "notes": ["Sites are numbered by element in the order of the structure's list, and are given only where an element's atoms differ by 0.05 e or more.", "A Bader charge is not an oxidation state: in a salt it's usually smaller, and in an alloy it also counts how the atoms share the space.", "Our own script averages the atoms' charges, and gives any maximum of the density on a bond between two like atoms of a non-metal or metalloid to those atoms.", "The values leave out spin–orbit coupling.", "The remaining notes are on the crystal's structure and ground state.", "Without spin–orbit coupling, the gap in r²SCAN+rVV10 of a halide of Tl or Pb is typically about 10% too narrow.", "With spin–orbit coupling a gap in r²SCAN+rVV10 is usually too narrow, so it needn't be nearer the real one than the gap without."], "structure": {"cell": {"a": 7.399, "b": 9.796, "c": 7.796, "beta": 90.04}, "sites": [["Ba", "1a", 0, 0, 0], ["Sr", "2l", 0.5, 0.256, 0.5], ["Pb", "1b", 0, 0.5, 0], ["I", "2m", 0.2539, 0, 0.635], ["I", "2n", 0.2422, 0.5, 0.6518], ["I", "4o", 0.2582, 0.2639, 0.1484]], "relaxed_in": "r²SCAN+rVV10", "starting_structure": "a calculated one from the Alexandria database"}, "values": {"mean_charges_e": {"Ba": 1.52, "Sr": 1.56, "Pb": 1.06, "I": -0.71}, "charges_of_unlike_sites_e": {"I1": -0.77, "I2": -0.7, "I3": -0.68}, "mean_basin_volumes_Å3": {"Ba": 29.6, "Sr": 20.8, "Pb": 27.0, "I": 56.9}}, "ground_state": {"method": "r²SCAN+rVV10", "program": "our DFT code", "energy_above_hull_meV_per_atom": 57, "magnetic_order": "none"}, "notes_on_the_results": {"notes": ["The basins leave out 2% of the cell, where the density is under 0.001 electrons per bohr³."]}, "run_times": {"this_property": ["Our DFT code, r²SCAN+rVV10 single point with Bader charges (12 atoms, 72 k-points): 20 s on 16 vCPUs (Intel Xeon)."]}}